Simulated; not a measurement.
{"title": "Selective deposition: binding and first reactions of Hf(OiPr)₄ [tetraisopropoxohafnium] on amorphous Si₃N₄ with 4.3 NH₂ and 4.3 NH per nm²", "notation": "A star marks what is bound to the surface. OiPr is isopropoxo.", "series": [{"series": "Selective deposition: Hf(OiPr)₄ [tetraisopropoxohafnium] on each surface", "what_changes": "the surface"}, {"series": "Selective deposition: each precursor on amorphous Si₃N₄ with 4.3 NH₂ and 4.3 NH per nm²", "what_changes": "the precursor"}], "method": {"slab": "The slab was cut from a glass that learned NEP potentials quenched from the melt, and that r²SCAN+rVV10 relaxed to zero stress. Its lower part is held, and the cut bonds there are capped with H. The learned PET-MAD-S 1.6 annealed both the glass and the slab's top, and r²SCAN+rVV10 then chose among several forms. The cell holds 2 copies of that patch, and the counts and areas in its description are for one. For this record DFT relaxed all but the 78 held atoms of the slab's 210 (Si₆₂N₉₂H₅₆), in a periodic cell of 14.85 by 15.68 Å at 91° (2.33 nm²) that is 32.5 Å high.", "dft": "Plane-wave PAW DFT, with a cutoff of 540 eV (around which the plane waves fade out), the Γ point alone, Gaussian smearing of 0.01 eV and a dipole correction. Each gas is one molecule in a box, at the same cutoff. Structures were converged on r²SCAN+rVV10's own forces, to 0.03 eV/Å unless a doubt says otherwise, by our optimiser, in which a learned potential only chooses the next point. Each energy is then a single point with a search for lower electronic states, magnetic ones included. The values in HSE06-D3(BJ), optB88-vdW, rev-vdW-DF2 and ωB97M-V are such single points on r²SCAN+rVV10's structures, and not those methods' own minima or saddles.", "search_for_poses": "Poses of the whole molecule were proposed by the learned potential PET-MAD-S 1.6.0 and another learned potential, from 240 starts and by brief heating. DFT relaxed 6 of the lowest. The bound state is the lowest that stayed whole, of those and of the reactions' own starts, and a lower one may exist.", "search_for_reactions": "The sorts of reaction were chosen by rule, from the molecule's groups and the face's sites. Each was searched with the potential PET-MAD (PET-MAD-S 1.6, learned from r²SCAN without spin), with D3(BJ) added, from many docked starts at a few sites of each kind and from the lowest poses, by climbing from half-made bonds and by driving them. A second search with a learned potential proposed further paths. DFT followed the likeliest paths of the likeliest sorts, going by their tops and by how firmly their products are held. A product is its own path's, and a lower one may lie at another site. A saddle has a negative curvature in DFT, and was followed down on both sides. No barrier was searched for between the gas, the bound state and a path's own start. A lower path, or another reaction altogether, may exist.", "warnings": "The optimiser's points go through the program's interface for dynamics, which can warn of a trajectory's energy whenever the search jumps to an unrelated structure. A real change of electronic state at a given structure shows against its single point, and is then listed as a doubt.", "states": "All of these are r²SCAN+rVV10's, unless a key names another method. An atom's number is its place in the cell, and a bonded neighbour is any atom within about 1.3 times the sum of the covalent radii, which at a saddle can be a mere contact. Energies count from the surface before the step, with any arriving gas far away. An imaginary wavenumber is from DFT's curvature along a direction that the optimiser's model gave, so its size is a lower limit. A slab's gap and edges are those of the whole thin slab at its k-points, surface states and underside included, so they aren't the material's own. Where a molecule has no bound empty level, its LUMO is a state of its box. The dipole is the whole cell's, and is positive where its positive end is on top. Lists of vibrations hold the other atoms still, and so can give a smaller imaginary one. Positions are those of the molecule and the atoms that hold it, with the vacuum along +z."}, "known_errors": ["This method's transition states missed our check against measurements: r²SCAN+rVV10 put 18 of 19, mostly of small molecules on silicon and metals, lower against the gas than experiments do, and was off by 0.38 eV on average (76% of their mean size, or 3.7 decades in a rate at 250 °C), and rev-vdW-DF2 by 0.30 eV (59%). A second check judged r²SCAN+rVV10's mean errors by pass marks that we fixed beforehand. Its measurements are mostly of small molecules, and its desorptions mostly of weakly bound ones, near 200 K. The 55 free-energy barriers to desorption from metals were 22% off, mostly too high, which passes, but is no better than guessing one value for all (rev-vdW-DF2 was 30% off, mostly too low, and misses). Without Au and Ag r²SCAN+rVV10's error is 32%, which would miss. The 31 on bare oxides and graphite were 18% off, which passes (rev-vdW-DF2 was 29% off, and misses). The 20 prefactors of desorption were 1.5 decades off, mostly too high, which only just passes, but is no better than guessing one value for all. The 16 free-energy barriers to a first reaction on metals were 26% off, mostly too low, which misses (rev-vdW-DF2 was 26% off, mostly too low, and misses). The 14 free-energy barriers to a layer's decomposition on metals were 51% off, mostly too high, which misses, and is no better than guessing one value for all (rev-vdW-DF2 was 50% off, and misses). The worst was four times too high, in a perfect layer that left its fragments no free site, and 3 more layers gave no value. The 10 chances that a precursor reacts at a collision were 4.2 decades off, too high in 8, which misses, and is no better than guessing one value for all (rev-vdW-DF2 was 4.0 decades off, too high in 8, and misses). About half of those references are our estimates from the dose that saturates a face, whereas the calculation is for its best site. The 12 chances that H₂ or CH₄ reacts at a collision with a metal were 1.6 decades off, too high in 12, which passes (rev-vdW-DF2 was 1.0 decades off, too high in 10, and passes). The 43 full layers' densities were 27% off, which misses. On metals the outcome was right for 42 of 43 molecules that react on heating, and 18 of 27 that leave whole, which misses. Another 5 of its slowest cases hadn't ended. No rate was checked for a precursor of Mo, Ru or Hf, on a native oxide, or for any precursor on a layer.", "In r²SCAN+rVV10, 39 bound states moved by 0.02 eV on average (1% of the binding), and by 0.2 eV at most. The tops of 34 fastest reactions moved by 0.11 eV (11% of the barrier): four were lower by 0.1 to 0.5 eV, and three were higher, the worst by 0.8 and 1.2 eV. Once a slower reaction's top fell by 0.5 eV, which made it the fastest. Both searches share their potentials and their rules for sites, so they can miss the same path.", "Outside the rates, energies are electronic ones, extrapolated to no smearing, with no zero-point, thermal or entropy terms and no spin–orbit coupling. They hold for this slab and coverage, and the slab's size wasn't varied for this case.", "The face is one ideal slab, without steps, defects or impurities other than any that its description names, and it carries one such molecule in each cell.", "These are calculated steps on ideal slabs, and no forecast of whether or where a film grows, even where the methods agree. A rule that we built on such steps called 22 of 50 published cases of selective deposition rightly (44%), where always saying “no selectivity” gets 25.", "The Si₃N₄ slab isn't in its lowest form. The values here count from the slab as it was prepared, unless they say otherwise."], "doubts": ["This is one patch of 1.2 nm² of one glass, whose sites differ from each other and from other patches'. Its top has tetrahedra that share an edge, which may be unusually reactive."], "binding": {"value": {"quantity": "adsorption energy, which is negative where it binds. With its sign turned it's the barrier to desorption, if none lies in the way of adsorption", "eV": {"r²SCAN+rVV10": -2.09, "HSE06-D3(BJ)": -2.15, "optB88-vdW": -2.18, "rev-vdW-DF2": -1.73, "ωB97M-V": -2.31}, "agreement": "The slab's 5 methods with dispersion agree on the sign, and span 0.58 eV, or 28% of r²SCAN+rVV10's value."}, "relaxed_poses_above_the_lowest_in_r²SCAN+rVV10_eV": "0.00, 0.05 (it reacted), 0.08, 0.28, 0.30, 0.30. These are the relaxations' own energies, before any search for a lower magnetic state.", "held_by": "1 bond between its O and the face's Si, 2 bonds between its Hf and the face's N and 1 hydrogen bond between its O and the face's H", "shortest_distances_Å": {"its O to the face's Si": 1.83, "its Hf to the face's N": 2.28, "its O to the face's H": 2.21}, "its_most_stretched_bond": "Hf–O, by 18%", "states": {"the surface alone": {"bonded_neighbours_Å": {"Si137": "N99 1.73, N139 1.74, N143 1.74, N113 1.78, Si118 2.41", "N139": "Si137 1.74, Si119 1.78, Si142 1.79"}, "bader_charges_e": {"Si137": 3.17, "N139": -2.39}, "gap_eV": {"r²SCAN+rVV10": 3.77, "HSE06-D3(BJ)": 4.4}, "band_edges_from_the_vacuum_eV": {"r²SCAN+rVV10": {"highest_filled": -4.53, "lowest_empty": -0.76}, "HSE06-D3(BJ)": {"highest_filled": -5.15, "lowest_empty": -0.75}}, "dipole_e_Å": 0.96}, "the free molecule": {"bonded_neighbours_Å": {"Hf211": "O226 1.92, O237 1.92, O248 1.92, O215 1.92", "O248": "C246 1.40, Hf211 1.92"}, "bader_charges_e": {"Hf211": 2.64, "O248": -1.27}, "homo_lumo_gap_eV": {"r²SCAN+rVV10": 5.94, "HSE06-D3(BJ)": 6.44}}, "the bound molecule": {"bonded_neighbours_Å": {"Si137": "N143 1.76, N113 1.81, N139 1.85, N99 1.90, O248 1.83, Si118 2.50", "N139": "Si142 1.79, Si119 1.82, Si137 1.85, Hf211 2.28", "Hf211": "O237 1.92, O215 1.98, O226 1.99, O248 2.27, N139 2.28, N206 2.51", "O248": "C246 1.44, Si137 1.83, Hf211 2.27"}, "bader_charges_e": {"Si137": 3.2, "N139": -2.31, "Hf211": 2.66, "O248": -1.37, "sum over the atoms from the gas": -0.16}, "gap_eV": {"r²SCAN+rVV10": 3.74, "HSE06-D3(BJ)": 4.35}, "dipole_e_Å": 1.04}}, "vibrations": {"method": "r²SCAN+rVV10, harmonic, with imaginary wavenumbers written as negative", "moving_atoms": "C12H30HfN2O4Si2", "zero_point_energy_less_the_reactants_eV": 0.11, "wavenumbers_per_cm": [3549, 3464, 3118, 3117, 3117, 3109, 3106, 3105, 3101, 3100, 3097, 3096, 3093, 3092, 3092, 3091, 3088, 3079, 3067, 3023, 3022, 3020, 3019, 3016, 3016, 3013, 3005, 2960, 2935, 2895, 1557, 1507, 1502, 1498, 1493, 1485, 1483, 1483, 1480, 1479, 1477, 1474, 1471, 1469, 1469, 1467, 1465, 1406, 1397, 1395, 1391, 1390, 1388, 1385, 1378, 1377, 1371, 1370, 1367, 1365, 1354, 1353, 1342, 1197, 1190, 1181, 1178, 1172, 1170, 1151, 1147, 1145, 1143, 1134, 1132, 1036, 1002, 989, 970, 943, 935, 932, 929, 925, 917, 914, 911, 900, 863, 855, 848, 845, 818, 794, 777, 714, 672, 605, 572, 559, 557, 549, 510, 502, 492, 473, 465, 465, 458, 456, 451, 422, 415, 411, 403, 365, 358, 349, 332, 303, 290, 283, 275, 272, 270, 263, 258, 230, 221, 209, 206, 202, 197, 189, 168, 154, 139, 131, 127, 125, 110, 105, 99, 91, 90, 78, 71, 66, 63, 59, 43, 41, 33]}, "positions_Å": "N99 8.47 7.38 11.77; N113 11.10 7.64 12.19; Si118 8.50 5.80 12.43; Si119 10.04 10.51 12.19; Si137 9.61 7.91 13.19; N139 8.94 9.62 13.33; Si142 7.16 9.74 13.15; N143 8.88 6.50 13.95; N206 6.88 9.57 14.89; Hf211 9.24 10.14 15.54; C212 11.48 13.19 16.54; C213 11.82 11.71 16.61; C214 11.66 11.18 18.03; O215 11.03 10.95 15.72; H216 12.12 13.77 17.21; H217 10.43 13.35 16.81; H218 11.61 13.58 15.52; H219 12.88 11.59 16.32; H220 10.63 11.32 18.37; H221 12.33 11.70 18.72; H222 11.89 10.12 18.07; C223 7.67 12.62 17.92; C224 7.31 12.51 16.44; C225 6.96 13.88 15.88; O226 8.37 11.93 15.72; H227 7.98 11.64 18.30; H228 6.82 12.97 18.50; H229 8.50 13.32 18.05; H230 6.42 11.86 16.36; H231 6.82 13.84 14.79; H232 7.76 14.59 16.08; H233 6.04 14.26 16.34; C234 8.89 8.98 19.59; C235 8.22 8.60 18.27; C236 6.72 8.83 18.32; O237 8.80 9.34 17.23; H238 8.70 10.03 19.83; H239 9.97 8.82 19.53; H240 8.49 8.37 20.41; H241 8.40 7.54 18.09; H242 6.49 9.89 18.47; H243 6.24 8.50 17.40; H244 6.27 8.27 19.15; C245 10.83 6.98 16.73; C246 11.33 7.42 15.36; C247 12.73 7.97 15.44; O248 10.43 8.37 14.76; H249 9.80 6.62 16.68; H250 10.86 7.81 17.44; H251 11.46 6.17 17.10; H252 11.37 6.55 14.70; H253 13.11 8.14 14.43; H254 13.39 7.25 15.92; H255 12.75 8.91 16.01"}, "reactions": [{"sort": "exchange of its OiPr with the face's N–H", "equation": "N–H* + Hf(OiPr)₄ → N–Hf(OiPr)₃* + iPrOH", "reacting_bonds": {"where_the_path's_search_began": "at an NH₂ bonded to one Si, with that group's own hydrogen", "bonds_to_form": ["H197–O215", "Hf211–N193"], "bonds_to_break": ["N193–H197"], "bonds_free_to_break_or_stay": ["Hf211–O215"]}, "outcome": "One saddle was found on the path.", "values": [{"quantity": "barrier, from the bound molecule to the highest saddle", "eV": {"r²SCAN+rVV10": 0.91, "HSE06-D3(BJ)": 0.93, "optB88-vdW": 0.91, "rev-vdW-DF2": 0.85, "ωB97M-V": 1.09}, "agreement": "The slab's 5 methods with dispersion span 0.24 eV, or 26% of r²SCAN+rVV10's value."}, {"quantity": "energy of the highest saddle, from the reactants apart", "eV": {"r²SCAN+rVV10": -1.19, "HSE06-D3(BJ)": -1.22, "optB88-vdW": -1.27, "rev-vdW-DF2": -0.87, "ωB97M-V": -1.22}, "agreement": "The slab's 5 methods with dispersion agree on the sign, and span 0.40 eV, or 34% of r²SCAN+rVV10's value."}, {"quantity": "reaction energy with all the products on the surface, from the reactants apart", "eV": {"r²SCAN+rVV10": -1.28, "HSE06-D3(BJ)": -1.34, "optB88-vdW": -1.36, "rev-vdW-DF2": -0.95, "ωB97M-V": -1.4}, "agreement": "The slab's 5 methods with dispersion agree on the sign, and span 0.45 eV, or 35% of r²SCAN+rVV10's value."}, {"quantity": "reaction energy with the by-product in the gas, from the reactants apart", "eV": {"r²SCAN+rVV10": -0.59, "HSE06-D3(BJ)": -0.76, "optB88-vdW": -0.68, "rev-vdW-DF2": -0.42, "ωB97M-V": -0.69}, "agreement": "The slab's 5 methods with dispersion agree on the sign, and span 0.34 eV, or 58% of r²SCAN+rVV10's value."}, {"quantity": "desorption energy of the by-product, which includes the surface's relaxation afterwards, with no barrier searched for", "eV": {"r²SCAN+rVV10": 0.69, "HSE06-D3(BJ)": 0.57, "optB88-vdW": 0.68, "rev-vdW-DF2": 0.52, "ωB97M-V": 0.71}, "agreement": "The slab's 5 methods with dispersion agree on the sign, and span 0.19 eV, or 28% of r²SCAN+rVV10's value."}], "states": [{"state": "the path's start", "is": "a minimum", "energy_eV": -1.72, "lengths_Å": {"H197–O215": 2.43, "Hf211–N193": 2.42, "N193–H197": 1.02, "Hf211–O215": 2.04}, "bonded_neighbours_Å": {"N193": "H195 1.02, H197 1.02, Si125 1.79, Hf211 2.42", "H197": "N193 1.02", "Hf211": "O237 1.95, O226 1.95, O215 2.04, O248 2.08, N193 2.42, N205 2.48", "O215": "C213 1.41, Hf211 2.04"}, "bader_charges_e": {"N193": -1.55, "H197": 0.4, "Hf211": 2.67, "O215": -1.25, "sum over the atoms from the gas": -0.12}, "gap_eV": {"r²SCAN+rVV10": 3.93, "HSE06-D3(BJ)": 4.65}, "dipole_e_Å": 0.33, "other_bonds_since_the_reactants": "N205–Hf211 formed"}, {"state": "the saddle", "is": "a saddle", "energy_eV": -1.19, "lengths_Å": {"H197–O215": 1.16, "Hf211–N193": 2.28, "N193–H197": 1.36, "Hf211–O215": 2.28}, "angles_deg": {"N193–H197–O215": 148, "Hf211–O215–H197": 74, "H197–N193–Hf211": 72, "O215–Hf211–N193": 64}, "imaginary_wavenumber_per_cm": 773, "bonded_neighbours_Å": {"N193": "H195 1.02, Si125 1.73, Hf211 2.28", "H197": "O215 1.16, Hf211 2.27", "Hf211": "O237 1.94, O226 1.95, O248 2.00, O215 2.28, H197 2.27, N193 2.28, N205 2.46", "O215": "H197 1.16, C213 1.43, Hf211 2.28"}, "bader_charges_e": {"N193": -1.76, "H197": 0.56, "Hf211": 2.67, "O215": -1.23}, "gap_eV": {"r²SCAN+rVV10": 3.86, "HSE06-D3(BJ)": 4.54}, "dipole_e_Å": 0.64, "other_bonds_since_the_reactants": "N205–Hf211 formed"}, {"state": "the path's end", "is": "a minimum", "energy_eV": -1.28, "lengths_Å": {"H197–O215": 0.99, "Hf211–N193": 2.18, "N193–H197": 1.83, "Hf211–O215": 2.43}, "bonded_neighbours_Å": {"N193": "H195 1.02, Si125 1.71, Hf211 2.18", "H197": "O215 0.99", "Hf211": "O237 1.95, O226 1.96, O248 1.98, O215 2.43, N193 2.18, N205 2.48", "O215": "H197 0.99, C213 1.45, Hf211 2.43"}, "bader_charges_e": {"N193": -1.8, "H197": 0.6, "Hf211": 2.66, "O215": -1.2}, "gap_eV": {"r²SCAN+rVV10": 3.85, "HSE06-D3(BJ)": 4.51}, "dipole_e_Å": 0.71, "other_bonds_since_the_reactants": "N205–Hf211 formed"}, {"state": "the surface after the step", "is": "a minimum", "lengths_Å": {"Hf211–N193": 2.07}, "bonded_neighbours_Å": {"N193": "H195 1.02, Si125 1.71, Hf211 2.07", "Hf211": "O226 1.93, O248 1.97, O237 2.00, N193 2.07, N205 2.43"}, "bader_charges_e": {"N193": -1.79, "Hf211": 2.61}, "gap_eV": {"r²SCAN+rVV10": 3.81, "HSE06-D3(BJ)": 4.46}, "band_edges_from_the_vacuum_eV": {"r²SCAN+rVV10": {"highest_filled": -4.71, "lowest_empty": -0.9}, "HSE06-D3(BJ)": {"highest_filled": -5.34, "lowest_empty": -0.88}}, "dipole_e_Å": 0.73, "other_bonds_since_the_reactants": "N205–Hf211 formed"}, {"state": "the leaving gas", "is": "a molecule of C₃H₈O", "lengths_Å": {"H197–O215": 0.96}, "bonded_neighbours_Å": {"H197": "O215 0.96", "O215": "H197 0.96, C213 1.43"}, "bader_charges_e": {"H197": 0.55, "O215": -1.11}, "homo_lumo_gap_eV": {"r²SCAN+rVV10": 6.31, "HSE06-D3(BJ)": 6.9}}], "vibrations_at_its_top": {"method": "r²SCAN+rVV10, harmonic, with imaginary wavenumbers written as negative", "moving_atoms": "C12H33HfN2O4", "zero_point_energy_less_the_reactants_eV": -0.02, "wavenumbers_per_cm": [3543, 3473, 3469, 3350, 3129, 3108, 3104, 3102, 3100, 3100, 3099, 3096, 3094, 3093, 3092, 3091, 3088, 3088, 3086, 3077, 3019, 3018, 3017, 3016, 3015, 3014, 3011, 3000, 2954, 2938, 2903, 2875, 1738, 1565, 1513, 1498, 1497, 1495, 1486, 1484, 1483, 1483, 1480, 1475, 1472, 1471, 1470, 1470, 1467, 1466, 1419, 1398, 1396, 1393, 1390, 1387, 1380, 1378, 1375, 1374, 1369, 1366, 1359, 1354, 1350, 1350, 1344, 1193, 1187, 1181, 1177, 1175, 1159, 1158, 1156, 1154, 1148, 1147, 1144, 1138, 1039, 1016, 1003, 1001, 970, 943, 936, 931, 931, 923, 917, 915, 910, 909, 858, 854, 849, 845, 838, 787, 740, 646, 623, 596, 572, 559, 545, 498, 491, 470, 464, 455, 437, 413, 409, 400, 399, 359, 329, 314, 307, 296, 292, 290, 278, 272, 269, 262, 256, 245, 242, 240, 235, 205, 180, 168, 159, 139, 132, 119, 111, 101, 94, 92, 82, 80, 68, 65, 56, 53, 48, 39, 33, 29, 19, -758]}, "positions_Å": {"the saddle": "Si125 12.73 3.95 12.40; N193 12.34 4.39 14.03; H195 11.38 4.73 14.12; H197 13.25 5.34 14.36; N205 14.17 1.88 14.87; Hf211 13.22 3.83 16.05; C212 12.72 7.60 15.42; C213 14.14 7.05 15.39; C214 14.87 7.24 16.71; O215 14.14 5.66 15.05; H216 12.70 8.64 15.73; H217 12.12 7.02 16.12; H218 12.26 7.53 14.42; H219 14.71 7.57 14.60; H220 14.37 6.68 17.50; H221 14.90 8.29 16.99; H222 15.90 6.87 16.63; C223 12.67 4.69 19.59; C224 11.71 5.22 18.55; C225 11.43 6.71 18.74; O226 12.21 4.98 17.26; H227 12.86 3.63 19.44; H228 12.28 4.84 20.60; H229 13.63 5.21 19.51; H230 10.75 4.69 18.65; H231 10.72 7.07 17.98; H232 12.35 7.29 18.65; H233 10.99 6.89 19.72; C234 17.09 3.78 16.34; C235 16.14 3.10 17.31; C236 16.53 3.35 18.76; O237 14.82 3.54 17.11; H238 17.10 4.86 16.52; H239 16.78 3.61 15.31; H240 18.11 3.40 16.46; H241 16.18 2.01 17.13; H242 16.51 4.42 18.97; H243 15.83 2.86 19.44; H244 17.54 2.98 18.97; C245 10.48 0.68 17.36; C246 10.79 2.16 17.20; C247 9.63 2.92 16.57; O248 11.96 2.32 16.44; H249 11.34 0.16 17.78; H250 10.24 0.24 16.39; H251 9.62 0.53 18.02; H252 10.97 2.58 18.21; H253 9.87 3.98 16.49; H254 8.72 2.81 17.16; H255 9.44 2.53 15.56", "the surface after the step": "Si125 12.73 3.95 12.38; N193 12.33 4.33 14.00; H195 11.43 4.77 14.12; N205 14.17 1.85 14.86; Hf211 13.46 4.02 15.71; C223 12.61 7.33 18.25; C224 12.23 6.83 16.86; C225 12.65 7.81 15.77; O226 12.84 5.59 16.62; H227 12.32 6.59 19.00; H228 12.11 8.27 18.48; H229 13.69 7.48 18.31; H230 11.14 6.70 16.82; H231 12.39 7.42 14.78; H232 13.73 7.95 15.83; H233 12.16 8.78 15.90; C234 17.83 4.09 16.10; C235 16.45 3.67 16.58; C236 16.23 4.01 18.04; O237 15.44 4.26 15.78; H238 17.96 5.17 16.23; H239 17.94 3.85 15.04; H240 18.61 3.57 16.66; H241 16.40 2.57 16.47; H242 16.26 5.10 18.18; H243 15.25 3.66 18.38; H244 16.99 3.56 18.68; C245 11.18 1.62 18.50; C246 11.41 2.92 17.76; C247 10.17 3.35 16.98; O248 12.51 2.76 16.88; H249 12.08 1.31 19.03; H250 10.91 0.83 17.80; H251 10.37 1.72 19.23; H252 11.66 3.71 18.48; H253 10.36 4.30 16.47; H254 9.32 3.48 17.65; H255 9.92 2.60 16.23"}}], "other_sorts_that_were_searched": [{"sort": "a reaction in which the face's N–Si bond parts", "equation": "Hf(OiPr)₄ → HfC₁₂H₂₈O₄*, with new covalent bonds", "outcome": "A proposed pose had this reaction, but DFT found no way to it from the gas."}], "rates": {"about": "Rates are by transition-state theory, from each named method's energies on r²SCAN+rVV10's structures, with a value for each temperature. The spread is the range of the methods' logarithms. rev-vdW-DF2 and optB88-vdW are close kin, so their agreement shows little. Gases are ideal, with their translation, rigid rotation, symmetry number and spin. Calculated vibrations are r²SCAN+rVV10's harmonic ones, of the whole molecule and of the surface's light atoms that it engages. A small imaginary one counts as real, and any under 50 cm⁻¹ is raised to that. Every site is taken to cover 0.2 nm², to match the calculated one, to ignore its neighbours and to trap each molecule that strikes it while it's empty. Desorption follows from that by detailed balance. “At once” marks a constant over kT/h, about 10¹³ s⁻¹, where this theory fails and no spread is given. A reaction's rate is how fast an unreacted site is converted for good, if that were its only reaction. A product can fall back until its by-product leaves, or until a further step uses it up, which is assumed to take a second. Only the time that a site spends unreacted is counted, so a rate can exceed that step's. The rate includes the wait for a molecule, so it can't exceed the collisions, and methods that all reach that limit may still differ on the barrier. Tunnelling, other conformers and a weakly bound molecule's free gliding are left out, so the spread isn't the whole error. These are single steps on an ideal face, and not rates of growth.", "celsius": [150, 250, 350, 450], "gas_pressure_Pa": 10, "log10_collisions_with_a_site_per_second": [4.1, 4.1, 4.0, 4.0], "the_whole_molecule": {"vibrations": "calculated", "entropy_of_adsorption_J_per_mol_K_at_250_C_and_1_bar": -299, "desorption": {"log10_prefactor_per_second_at_250_C": 23.4, "arrhenius_activation_energy_eV_at_250_C": {"r²SCAN+rVV10": 1.98, "rev-vdW-DF2": 1.61, "optB88-vdW": 2.06, "HSE06-D3(BJ)": 2.03, "ωB97M-V": 2.2}, "log10_rate_constant_per_second": {"r²SCAN+rVV10": [-0.1, 4.4, 7.4, 9.6], "rev-vdW-DF2": [4.2, 7.9, 10.4, 12.2], "optB88-vdW": [-1.2, 3.6, 6.7, 9.0], "HSE06-D3(BJ)": [-0.8, 3.9, 7.0, 9.2], "ωB97M-V": [-2.8, 2.3, 5.7, 8.1], "spread": [7.0, 5.6, 4.7, 4.1]}}, "log10_share_of_sites_taken_if_it_did_not_react": {"r²SCAN+rVV10": [0.0, -0.5, -3.4, -5.6], "rev-vdW-DF2": [-0.4, -3.9, -6.4, -8.2], "optB88-vdW": [0.0, -0.1, -2.7, -5.0], "HSE06-D3(BJ)": [0.0, -0.2, -3.0, -5.3], "ωB97M-V": [0.0, 0.0, -1.6, -4.1], "spread": [0.4, 3.9, 4.8, 4.1]}}, "reactions": [{"equation": "N–H* + Hf(OiPr)₄ → N–Hf(OiPr)₃* + iPrOH", "vibrations": "calculated", "over_its_transition_state_from_the_bound_molecule": {"log10_prefactor_per_second_at_250_C": 13.4, "arrhenius_activation_energy_eV_at_250_C": {"r²SCAN+rVV10": 0.78, "rev-vdW-DF2": 0.73, "optB88-vdW": 0.79, "HSE06-D3(BJ)": 0.8, "ωB97M-V": 0.97}, "log10_rate_constant_per_second": {"r²SCAN+rVV10": [4.1, 5.8, 7.1, 7.9], "rev-vdW-DF2": [4.7, 6.3, 7.5, 8.3], "optB88-vdW": [4.0, 5.8, 7.0, 7.9], "HSE06-D3(BJ)": [3.8, 5.6, 6.9, 7.8], "ωB97M-V": [1.8, 4.0, 5.5, 6.6], "spread": [2.9, 2.3, 2.0, 1.7]}}, "log10_reverse_rate_constant_per_second": {"r²SCAN+rVV10": [12.6, 12.6, 12.6, 12.6], "rev-vdW-DF2": [12.8, 12.7, 12.7, 12.7], "optB88-vdW": [12.6, 12.6, 12.6, 12.6], "HSE06-D3(BJ)": [12.3, 12.3, 12.4, 12.4], "ωB97M-V": [11.5, 11.7, 11.9, 12.0], "spread": [1.3, 1.0, 0.8, 0.7]}, "desorption_of_its_by_product": {"log10_rate_constant_per_second": {"r²SCAN+rVV10": [11.7, "at once", "at once", "at once"], "rev-vdW-DF2": ["at once", "at once", "at once", "at once"], "optB88-vdW": [11.8, "at once", "at once", "at once"], "HSE06-D3(BJ)": ["at once", "at once", "at once", "at once"], "ωB97M-V": [11.4, 12.8, "at once", "at once"]}}, "log10_chance_that_a_colliding_molecule_reacts_before_it_leaves": {"r²SCAN+rVV10": [0.0, 0.0, -0.5, -1.7], "rev-vdW-DF2": [-0.1, -1.6, -2.9, -3.9], "optB88-vdW": [0.0, 0.0, -0.2, -1.2], "HSE06-D3(BJ)": [0.0, 0.0, -0.4, -1.5], "ωB97M-V": [0.0, 0.0, -0.4, -1.5], "spread": [0.1, 1.6, 2.7, 2.7]}, "log10_rate_per_site_per_second": {"r²SCAN+rVV10": [3.1, 4.0, 3.5, 2.3], "rev-vdW-DF2": [3.9, 2.5, 1.1, 0.1], "optB88-vdW": [3.1, 4.0, 3.8, 2.8], "HSE06-D3(BJ)": [3.6, 4.0, 3.6, 2.5], "ωB97M-V": [1.5, 3.7, 3.6, 2.5], "spread": [2.4, 1.5, 2.7, 2.7]}}]}, "run_times": ["placing of the adsorbate's starts, by geometry alone: 12 s on 4 vCPUs (AMD EPYC).", "relaxations with a learned potential, and not DFT, 2 runs (255 atoms): 2 to 115 s each on one shared H100.", "anneals by molecular dynamics, and relaxations with a learned potential, and not DFT, 3 runs (243 to 255 atoms): 50 to 118 s each on one shared H100.", "search for poses with the learned potential PET-MAD-S 1.6.0 and D3 (255 atoms): 6,347 s on 16 vCPUs (AMD EPYC).", "r²SCAN+rVV10 relaxation, with the learned potential PET-MAD choosing the steps, 14 runs (210 to 255 atoms): 72 to 816 s each on 16 vCPUs (AMD EPYC, Intel Xeon).", "r²SCAN+rVV10 single point, with a search for lower electronic states, 12 runs (210 to 255 atoms): 88 to 684 s each on 16 vCPUs (AMD EPYC, Intel Xeon).", "r²SCAN+rVV10 relaxation of a molecule in the DFT code, with the learned potential PET-MAD choosing the steps (45 atoms): 133 s on 16 vCPUs (AMD EPYC).", "r²SCAN+rVV10 single point of a molecule in the DFT code, with a search for lower electronic states (45 atoms): 87 s on 16 vCPUs (AMD EPYC).", "search for the step's paths with the learned potential PET-MAD and D3(BJ) (255 atoms): 11,609 s on 16 vCPUs (Intel Xeon).", "first guesses at the step's saddles with the learned potential PET-MAD and D3(BJ) (255 atoms): 858 s on 16 vCPUs (Intel Xeon).", "searches for saddles and their ends with a learned potential, and not DFT, 3 runs (255 atoms): 31 to 264 s each on one shared H100.", "turning groups about their bonds, with no energies: 5 s on 4 vCPUs (Intel Xeon).", "checks of the proposed structures with the learned potential PET-MAD and D3(BJ) (255 atoms): 1,313 s on 8 vCPUs (Intel Xeon).", "r²SCAN+rVV10 search for saddles and their ends in the DFT code, with the learned potential PET-MAD choosing the steps, 2 runs (255 atoms): 2,314 to 3,600 s each on 32 vCPUs (AMD EPYC, Intel Xeon).", "r²SCAN+rVV10 relaxation of a molecule in the DFT code, with the learned potential PET-MAD choosing the steps (12 atoms): 72 s on 8 vCPUs (Intel Xeon).", "r²SCAN+rVV10 single point of a molecule in the DFT code, with a search for lower electronic states (12 atoms): 96 s on 8 vCPUs (Intel Xeon).", "rev-vdW-DF2 single point of a molecule in the DFT code, with a search for lower electronic states (45 atoms): 51 s on 16 vCPUs (AMD EPYC).", "optB88-vdW single point of a molecule in the DFT code, with a search for lower electronic states (45 atoms): 54 s on 16 vCPUs (AMD EPYC).", "HSE06-D3(BJ) single point of a molecule in the DFT code, with a search for lower electronic states (45 atoms): 15 s on one H200.", "ωB97M-V single point of a molecule in the DFT code, with a search for lower electronic states (45 atoms): 24 s on one H200.", "rev-vdW-DF2 single point of a molecule in the DFT code, with a search for lower electronic states (12 atoms): 41 s on 8 vCPUs (Intel Xeon).", "optB88-vdW single point of a molecule in the DFT code, with a search for lower electronic states (12 atoms): 70 s on 8 vCPUs (Intel Xeon).", "HSE06-D3(BJ) single point of a molecule in the DFT code, with a search for lower electronic states (12 atoms): 86 s on 8 vCPUs (Intel Xeon).", "ωB97M-V single point of a molecule in the DFT code, with a search for lower electronic states (12 atoms): 160 s on 8 vCPUs (Intel Xeon).", "rev-vdW-DF2 single point, with a search for lower electronic states, 3 runs (210 to 255 atoms): 106 to 166 s each on 16 vCPUs (AMD EPYC).", "optB88-vdW single point, with a search for lower electronic states, 3 runs (210 to 255 atoms): 88 to 112 s each on 16 vCPUs (AMD EPYC).", "HSE06-D3(BJ) single point, with a search for lower electronic states (210 atoms): 19 s on one H100.", "ωB97M-V single point, with a search for lower electronic states (210 atoms): 53 s on one H200.", "rev-vdW-DF2 single points on 4 structures in the DFT code, with a search for lower electronic states (255 atoms): 543 s on 16 vCPUs (AMD EPYC).", "optB88-vdW single points on 4 structures in the DFT code, with a search for lower electronic states (255 atoms): 1,221 s on 16 vCPUs (Intel Xeon).", "HSE06-D3(BJ) single points on 4 structures in the DFT code, with a search for lower electronic states (255 atoms): 2,082 s on 16 vCPUs (AMD EPYC).", "a run of the DFT code that needed more memory, 3 runs (243 to 255 atoms): 366 to 455 s each on 16 vCPUs (AMD EPYC).", "ωB97M-V single points on 4 structures in the DFT code, with a search for lower electronic states (255 atoms): 7,399 s on 32 vCPUs (Intel Xeon).", "HSE06-D3(BJ) single point, with a search for lower electronic states, 2 runs (255 atoms): 745 to 1,502 s each on 16 vCPUs (AMD EPYC, Intel Xeon).", "ωB97M-V single point, with a search for lower electronic states, 2 runs (255 atoms): 2,490 to 3,095 s each on 32 vCPUs (Intel Xeon).", "r²SCAN+rVV10 force constants by finite differences in the DFT code, 31 runs (45 to 255 atoms): 715 to 5,884 s each on 16 vCPUs (AMD EPYC, Intel Xeon).", "r²SCAN+rVV10 force constants by finite differences in the DFT code (12 atoms): 644 s on 8 vCPUs (Intel Xeon)."]}